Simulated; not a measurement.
{"title": "Diffusion of Mn through CsCl-type RuSi, by Si vacancies", "series": ["Guests in CsCl-type RuSi, on the Si site", "Mn in silicides, on a non-metal's site"], "method": "Plane-wave PAW DFT in our DFT code, in a neutral periodic cell of the ideal crystal, of fixed size, at 0 K, with no zero-point energy or spin–orbit coupling. The learned potential PET-OMat-S 1.0 proposed starting structures, and gives none of the values. r²SCAN relaxed them with quicker settings: a 2×2×2 k-mesh, a smearing of 0.2 eV, coarser grids, larger cores for a host's late metals, and plane waves that fade out around 390 eV. r²SCAN's energies are single points at those structures, on a 6×6×6 mesh (interpolated from a coarser one) with that cutoff at 510 eV and a search for lower electronic and magnetic states, and are extrapolated from a smearing of 0.1 eV to none. PBEsol, RPBE and optB86b-vdW gave single points on the coarse mesh, with spin only where r²SCAN has moments and with those structures stretched to each one's own lattice, and take r²SCAN's correction for the mesh.", "search": "The potential found 14 forms and tried 93 paths between them. r²SCAN then made 25 relaxations, screened the saddles that could matter by single points, and made 12 climbing-image elastic bands, from bent starts. No saddle's vibrations were calculated. The search allows one vacancy, within 5.3 Å of the guest, and at most one host atom on a wrong site, so it leaves out clusters of vacancies. This is diffusion through the perfect lattice, while in a real film grain boundaries are often much faster.", "definitions": "The migration barrier is the highest saddle of the lowest path found on which the guest can travel without end, over the defect's lowest form. The pair has to travel as a whole, so the vacancy must also get round the guest, or leave it and come back. A binding energy is positive where the two attract. The activation energies are the highest saddle over the lone guest on its site, with and without the cost of making the vacancy, and hold at low temperature while few guests are paired. But where a vacancy costs less than the binding energy, most guests on these sites are paired in equilibrium, so the one with equilibrium vacancies counts from the pair, and equals the migration barrier. Clusters aren't allowed for. A guest that prefers another sort of site has to pay that difference too. A removed host atom goes to a reservoir at either of two limits. Each is where the host meets that pure element (hexagonal close-packed Ru; diamond-cubic Si) or, if that comes first, where the other element's vacancies cost nothing. Each method has its own limits, which are named as in r²SCAN. These are outer bounds, which ignore antisites, the host's other compounds and any that the guest would form. A relaxation volume is by how much the defect would swell a free crystal, and directions are on the conventional cell's three axes.", "known_errors": "Against measurements, the main method's activation energies with equilibrium vacancies, taken at a pure element's chemical potential or midway between the two and not at these records' narrower limits, were 51% off on average (2.25 eV, and at worst 101% too high, for Mo in MoSi₂) for 10 cases in TiC, ZrC, NbC, NiAl, MoSi₂, TiSi₂, CoSi₂ and TiN, and 9 were too high. That misses our mark for the values. The other functionals erred alike. The cell's size and the search's limits explain a part. The rest, which wasn't tested, is probably that real samples are off stoichiometry, and diffuse by clusters of defects or along boundaries. So diffusion in a real film may be many decades faster. The barrier wasn't checked apart from the other terms. In tests, a final mesh 1.6 times as dense moved 9 barriers by 0.01 eV on average (0.4% of their size, and 0.03 eV at most), and 21 vacancies' formation energies by 0.03 eV on average (1.4% of their size, and 0.13 eV at most). Cells of twice the size moved 14 barriers by 0.09 eV on average (3.0% of their size, and 0.39 eV at most), and 12 vacancies' formation energies by 0.07 eV on average (2.3% of their size, and 0.29 eV at most). VASP in our DFT code's place moved 7 barriers by 0.01 eV on average (0.3% of their size, and 0.02 eV at most), and 4 vacancies' formation energies by 0.01 eV on average (0.3% of their size, and 0.02 eV at most). The search can miss a lower path or form. Of 53 routes that a test searched again, twice as hard and with other potentials, 4 ended with a saddle or a resting form over 0.1 eV lower, and 2 with one that much higher, by up to 23% of the barrier. Binding energies are less sure in proportion. The denser mesh moved 7 of them by 0.03 eV on average (9% of their size, and 0.06 eV at most), and the larger cells moved 10 by 0.04 eV (10%, and 0.14 eV at most).", "doubts": ["Some of these results are doubtful; see the notes after them."], "host": {"name": "CsCl-type RuSi", "structure": "CsCl type", "space_group": "Pm-3m (221)", "r²SCAN lattice constants, Å": [2.914, 2.914, 2.914], "r²SCAN bulk modulus, GPa": 279, "supercell": "108 sites, at least 12.36 Å from their images", "formation energy, eV per atom": {"r²SCAN": -0.65, "PBEsol": -0.71, "RPBE": -0.6, "optB86b-vdW": -0.59}, "r²SCAN mean Bader charges, e": {"Ru": -0.78, "Si": 0.78}, "r²SCAN chemical potentials, in eV from the pure elements'": {"Si-rich": {"Ru": -1.3, "Si": 0.0}}}, "values": {"migration barrier, eV": {"r²SCAN": 3.14, "PBEsol": 3.28, "RPBE": 2.89, "optB86b-vdW": 3.02}, "vacancy's formation energy, eV": {"against pure Si": {"PBEsol": 0.92, "RPBE": 0.47, "optB86b-vdW": 0.6}, "Ru-rich (where Si vacancies cost nothing)": {"r²SCAN": 0.0, "PBEsol": 0.0, "RPBE": 0.0, "optB86b-vdW": 0.0}, "Si-rich": {"PBEsol": 0.92, "RPBE": 0.47, "optB86b-vdW": 0.6}}, "activation energy with equilibrium vacancies, eV": {"Ru-rich (where Si vacancies cost nothing)": {"r²SCAN": 3.32, "PBEsol": 3.36, "RPBE": 2.94, "optB86b-vdW": 3.06}, "Si-rich": {"r²SCAN": 3.59, "PBEsol": 4.28, "RPBE": 3.41, "optB86b-vdW": 3.66}}, "binding energy of the lowest pair, eV": {"r²SCAN": -0.18, "PBEsol": -0.09, "RPBE": -0.05, "optB86b-vdW": -0.04}, "activation energy at a fixed concentration of vacancies, eV": {"r²SCAN": 3.32, "PBEsol": 3.36, "RPBE": 2.94, "optB86b-vdW": 3.06}, "the path's highest hop that moves the guest": {"in which": "the guest moves 2.8 Å", "its top over the lowest pair, eV": {"r²SCAN": 3.14, "PBEsol": 3.28, "RPBE": 2.89, "optB86b-vdW": 3.02}}, "directions": "That barrier is for travel in all three dimensions."}, "rates": {"about": "Each is log₁₀ of a rate in s⁻¹, as ν exp(−E/kT) with that functional's energy. ν is 5.6 THz, the frequency in a sine-shaped well of the limiting hop's r²SCAN height, length and mass. That leaves out the entropy and the number of equivalent hops, which can add two or more decades, and an error of 0.1 eV is 0.75 decades at 400 °C.", "one pair's passages over the highest saddle": {"100 °C": {"r²SCAN": -29.7, "PBEsol": -31.5, "RPBE": -26.3, "optB86b-vdW": -28.1}, "400 °C": {"r²SCAN": -10.8, "PBEsol": -11.8, "RPBE": -8.9, "optB86b-vdW": -9.9}, "800 °C": {"r²SCAN": -2.0, "PBEsol": -2.6, "RPBE": -0.8, "optB86b-vdW": -1.4}}}, "the lowest form, in r²SCAN": {"form": "The guest is on a site of Si, 0.01 Å from its centre. Empty site: Si (4.1 Å from the guest).", "guest's nearest atoms' distances, Å": {"Ru": [2.56, 2.56, 2.58, 2.58, 2.58, 2.59, 2.59, 2.59], "Si": [2.86, 2.86, 2.87, 2.87, 2.88, 2.88]}, "guest's Bader charge, e": 0.83, "guest's Bader volume, Å³": 9.2, "guest's moment, μB": 3.59, "relaxation volume, Å³": -4.5, "atoms around the guest (x y z from it, Å)": "Ru 1.46 -1.53 1.46; Ru 1.46 1.53 1.46; Ru 1.49 1.48 -1.51; Ru -1.50 -1.48 1.49; Ru -1.49 1.49 -1.50; Ru -1.49 -1.49 -1.50; Ru 1.49 -1.48 -1.51; Ru -1.50 1.48 1.49; Si 0.01 -2.86 0.01; Si 0.01 2.86 0.01; Si 0.09 0.00 2.87; Si 2.87 0.00 0.09; Si 0.00 0.00 -2.88; Si -2.88 0.00 0.00"}, "the highest saddle, in r²SCAN": {"on a hop in which": "the guest moves 2.8 Å", "guest's nearest atoms' distances, Å": {"Ru": [2.34, 2.35, 2.35, 2.35]}, "guest's Bader charge, e": 0.77, "guest's Bader volume, Å³": 11.7, "guest's moment, μB": 3.96, "relaxation volume, Å³": 2.9, "atoms around the guest (x y z from it, Å)": "Ru -1.65 0.00 1.67; Ru -1.64 0.00 -1.67; Ru 1.67 0.00 1.66; Ru 1.67 0.00 -1.66; Si -2.84 -1.44 0.00; Si -2.84 1.44 0.00; Si 0.01 -1.45 2.85; Si 0.01 1.45 2.85; Si 0.01 -1.45 -2.86; Si 0.01 1.45 -2.86; Si 2.86 -1.44 0.00; Si 2.86 1.44 0.00"}, "path": {"about": "Energies here are r²SCAN's with the quicker settings, over form A, which is the lowest with the final ones. These hops can be repeated without end, and each round advances the guest by 2.06 Å along [1 0 -1] on average.", "forms": {"A": {"energy, eV": 0.0, "form": "The guest is on a site of Si, 0.01 Å from its centre. Empty site: Si (4.1 Å from the guest)."}, "B": {"energy, eV": 0.33, "form": "The guest is on a site of Si, 0.05 Å from its centre. Empty site: Si (2.9 Å from the guest)."}}, "hops": [{"from": "A", "to": "B", "in which": "an atom of Si moves 2.73 Å", "top, eV": 1.96}, {"from": "B", "to": "B", "in which": "the guest moves 2.8 Å", "top, eV": 3.16}, {"from": "B", "to": "A", "in which": "an atom of Si moves 2.73 Å", "top, eV": 1.96}]}, "notes_on_the_results": {"doubts": ["In r²SCAN the guest and a vacancy on the Si sites still repel by 0.27 eV when 5.05 Å apart. If that comes from the cell's size, that site's solution, binding and activation energies are off by up to as much."]}, "run_times": ["r²SCAN relaxation of the perfect supercell, in our DFT code (108 atoms): 90 s on 16 vCPUs (Intel Xeon).", "r²SCAN single points at the full cutoff, on the fine mesh with a search for lower electronic states, and on the coarse mesh, in our DFT code, 6 runs (107 to 108 atoms): 30 to 50 s each on one H100.", "single points in PBEsol, RPBE, optB86b-vdW, in our DFT code, 4 runs (107 to 108 atoms): 10 to 58 s each on one H100.", "relaxations of a reference crystal or molecule in each functional, in our DFT code, 8 runs (2 to 8 atoms): 6 to 33 s each on 8 vCPUs (AMD EPYC).", "a search for forms and paths with the learned potential PET-OMat-S 1.0, which only proposes structures (107 atoms): 1,099 s on 8 vCPUs (AMD EPYC).", "a stretch of the search for the lowest path, which is many r²SCAN relaxations and elastic bands, in our DFT code (107 atoms): 615 s on one H100.", "a search for single sites' forms with the learned potential PET-OMat-S 1.0, which only proposes structures, 2 runs (107 to 108 atoms): 41 to 144 s each on 4 vCPUs (AMD EPYC, Intel Xeon).", "r²SCAN relaxations of one site, in our DFT code, 2 runs (107 to 108 atoms): 81 to 119 s each on 8 vCPUs (AMD EPYC)."]}